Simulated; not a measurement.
{"formula": "Sr3VBr8", "space_group": "C222", "property": "electric field gradients and quadrupole couplings", "method": {"name": "r²SCAN+U+rVV10 (U = 1 eV on V)", "program": "dft", "known_error": "In our tests on 74 crystals, none a known magnet or with a U, 83 quadrupole couplings lay typically 10% from the measured ones, but small ones can be far off, and in four salts with nearly degenerate d orbitals Fe's Mössbauer splittings were mostly 1.6 to 3 times too large."}, "notes": ["The gradients are for atoms at rest. Vzz is the tensor's principal value of largest size. A coupling is the size of eQVzz/h, for the isotope's tabulated quadrupole moment Q (Stone, IAEA, INDC(NDS)-0833, 2021). A site's number counts its element's sites in the structure's order.", "The gradients are those of the magnetic state, whose order, uneven filling of the orbitals or slight distortion can give a site a gradient or an asymmetry that the structure's symmetry forbids. Where it makes a site's atoms differ, the largest is given. An NQR line leaves out the hyperfine field of that order, which would split it.", "The remaining notes are on the crystal's structure and ground state.", "In our tests on five chlorides and bromides, the gap in r²SCAN with a U was up to 1.5 eV too narrow.", "r²SCAN+U+rVV10 can choose the wrong magnetic order, or give one to a crystal that really has none."], "caution": "Some of these results are doubtful; see the notes after them.", "structure": {"cell": {"a": 8.471, "b": 12.27, "c": 8.454}, "sites": [["Sr", "2a", 0, 0, 0], ["Sr", "4k", 0.25, 0.25, 0.7429], ["V", "2d", 0, 0, 0.5], ["Br", "4g", 0, 0.2469, 0], ["Br", "4h", 0, 0.2172, 0.5], ["Br", "8l", 0.2288, 0.0024, 0.7229]], "relaxed_in": "r²SCAN+U+rVV10 (U = 1 eV on V)", "starting_structure": "a calculated one from the Alexandria database"}, "values": {"sites": {"Sr1": {"Vzz_1e21_V_per_m2": 2.75, "asymmetry": 0.72, "isotope": "87Sr", "quadrupole_coupling_size_MHz": 20.3, "highest_NQR_line_MHz": 3.24}, "Sr2": {"Vzz_1e21_V_per_m2": -1.99, "asymmetry": 0.81, "isotope": "87Sr", "quadrupole_coupling_size_MHz": 14.7, "highest_NQR_line_MHz": 2.31}, "V": {"Vzz_1e21_V_per_m2": -0.65, "asymmetry": 0.34, "isotope": "51V", "quadrupole_coupling_size_MHz": 0.823, "highest_NQR_line_MHz": 0.174}, "Br1": {"Vzz_1e21_V_per_m2": -9.75, "asymmetry": 0.65, "Vzz_axis": "at 90° to its shortest bond (to Sr)", "isotope": "79Br", "quadrupole_coupling_size_MHz": 72.8, "highest_NQR_line_MHz": 38.9}, "Br2": {"Vzz_1e21_V_per_m2": -12.9, "asymmetry": 0.57, "Vzz_axis": "at 90° to its shortest bond (to V)", "isotope": "79Br", "quadrupole_coupling_size_MHz": 96.5, "highest_NQR_line_MHz": 50.8}, "Br3": {"Vzz_1e21_V_per_m2": 9.08, "asymmetry": 0.1, "Vzz_axis": "towards a neighbouring V", "isotope": "79Br", "quadrupole_coupling_size_MHz": 67.8, "highest_NQR_line_MHz": 34.0}}}, "ground_state": {"method": "r²SCAN+U+rVV10", "program": "dft", "energy_above_hull_meV_per_atom": 90, "magnetic_order": "ferromagnetic", "kind_of_order_is_decided_in_this_method": false}, "notes_on_the_results": {"notes": ["By Löwdin's projections, Br1's p orbital along the axis of Vzz holds 1.87 electrons, and the two across it 1.79 each on average; Br2's p orbital along the axis of Vzz holds 1.89 electrons, and the two across it 1.79 each on average; Br3's p orbital along the axis of Vzz holds 1.78 electrons, and the two across it 1.84 each on average. These counts move charge from anions to cations, so they compare only between sites with like neighbours, and to about 0.03 electron. In our tests an imbalance of under 0.2 electron followed the gradient poorly.", "Where the asymmetry is near 1, Vzz's sign and axis say little.", "The remaining notes are on the crystal's structure and ground state.", "The magnetic order is undecided, since the lowest states are too close to rank with confidence. The spins lie 7.5 Å or more apart and hardly couple, so they would be paramagnetic at all but the lowest temperatures.", "The gap depends on the order: in r²SCAN+U+rVV10 and on the same k-points, another state, with opposed spins and no net moment, has a gap that is 0.15 eV wider."]}, "run_times": {"this_property": ["r²SCAN+U+rVV10 single point with electric field gradients (12 atoms, 128 k-points, spin-polarised): 19 s on 16 vCPUs (AMD EPYC).", "r²SCAN+U+rVV10 single point (12 atoms, 128 k-points, spin-polarised): 26 s on 16 vCPUs (AMD EPYC).", "Together these used 12 vCPU-minutes."]}}